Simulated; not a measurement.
{"formula": "Sc5Zr3", "space_group": "Pmn2_1", "property": "electric field gradients and quadrupole couplings", "method": {"name": "r²SCAN", "program": "dft", "known_error": "In our tests on 74 crystals, none a known magnet or with a U, 83 quadrupole couplings lay typically 10% from the measured ones, but small ones can be far off, and in four salts with nearly degenerate d orbitals Fe's Mössbauer splittings were mostly 1.6 to 3 times too large."}, "notes": ["The gradients are for atoms at rest. Vzz is the tensor's principal value of largest size. A coupling is the size of eQVzz/h, for the isotope's tabulated quadrupole moment Q (Stone, IAEA, INDC(NDS)-0833, 2021). A site's number counts its element's sites in the structure's order.", "The gradients are those of the magnetic state, whose order, uneven filling of the orbitals or slight distortion can give a site a gradient or an asymmetry that the structure's symmetry forbids. Where it makes a site's atoms differ, the largest is given. An NQR line leaves out the hyperfine field of that order, which would split it."], "caution": "Some of these results are doubtful; see the notes after them.", "values": {"sites": {"Sc1": {"Vzz_1e21_V_per_m2": -1.34, "asymmetry": 0.18, "Vzz_axis": "along its bonds to Sc and Zr", "isotope": "45Sc", "quadrupole_coupling_size_MHz": 7.14, "highest_NQR_line_MHz": 1.52}, "Sc2": {"Vzz_1e21_V_per_m2": -2.29, "asymmetry": 0.3, "Vzz_axis": "towards a neighbouring Zr", "isotope": "45Sc", "quadrupole_coupling_size_MHz": 12.2, "highest_NQR_line_MHz": 2.59}, "Sc3": {"Vzz_1e21_V_per_m2": -1.72, "asymmetry": 0.97, "Vzz_axis": "along its bonds to Sc and Zr", "isotope": "45Sc", "quadrupole_coupling_size_MHz": 9.17, "highest_NQR_line_MHz": 1.77}, "Sc4": {"Vzz_1e21_V_per_m2": 2.69, "asymmetry": 0.56, "Vzz_axis": "along a", "isotope": "45Sc", "quadrupole_coupling_size_MHz": 14.3, "highest_NQR_line_MHz": 2.97}, "Zr1": {"Vzz_1e21_V_per_m2": 3.98, "asymmetry": 0.32, "isotope": "91Zr", "quadrupole_coupling_size_MHz": 16.9, "highest_NQR_line_MHz": 4.99}, "Zr2": {"Vzz_1e21_V_per_m2": 5.01, "asymmetry": 0.5, "isotope": "91Zr", "quadrupole_coupling_size_MHz": 21.3, "highest_NQR_line_MHz": 6.13}}}, "structure": {"cell": {"a": 10.286, "b": 6.629, "c": 5.673}, "sites": [["Sc", "2a", 0, 0.1223, 0], ["Sc", "2a", 0, 0.3699, 0.4888], ["Sc", "2a", 0, 0.6334, 0.9885], ["Sc", "4b", 0.2446, 0.6298, 0.3362], ["Zr", "2a", 0, 0.8825, 0.4989], ["Zr", "4b", 0.2506, 0.1165, 0.326]], "relaxed_in": "r²SCAN", "starting_structure": "a guess, made by putting other elements into another crystal's structure, and relaxing or resizing it with learned potentials"}, "ground_state": {"method": "r²SCAN", "program": "dft", "energy_above_hull_meV_per_atom": 18, "magnetic_order": "antiferromagnetic", "kind_of_order_is_decided_in_this_method": false}, "notes_on_the_results": {"notes": ["At Zr1 and Zr2, a coarser mesh of k-points may change the gradient by up to a quarter, or by 0.04 × 10²¹ V/m² where it is small.", "Where the asymmetry is near 1, Vzz's sign and axis say little.", "The remaining notes are on the crystal's structure and ground state.", "The magnetic order is undecided, since the lowest states are too close to rank with confidence. DFT often gives a metal weak moments that the real one lacks, so this one's may not be real."]}, "run_times": {"this_property": ["r²SCAN single point with electric field gradients, 2 runs (32 atoms, spin-polarised): 5.0 min (64 k-points) and 13 min (144 k-points) on 16 vCPUs (AMD EPYC)."]}}